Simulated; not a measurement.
{"formula": "RhPd3Ge4", "space_group": "Pm", "property": "electric field gradients and quadrupole couplings", "method": {"name": "r²SCAN", "program": "our DFT code", "known_error": "In our tests on 74 crystals, 83 quadrupole couplings of various elements lay typically 10% from the measured ones, and within 25% four times in five, though small ones can be far off."}, "notes": ["The gradients are for atoms at rest. Vzz is the tensor's principal value of largest size. A coupling is the size of eQVzz/h, for the isotope's tabulated quadrupole moment Q (Stone, IAEA, INDC(NDS)-0833, 2021). A site's number counts its element's sites in the structure's order."], "caution": "Some of these results are doubtful; see the notes after them.", "structure": {"cell": {"a": 5.731, "b": 3.508, "c": 6.298, "beta": 90.19}, "sites": [["Rh", "1a", 0, 0, 0], ["Pd", "1a", 0.4977, 0, 0.1189], ["Pd", "1b", 0.0043, 0.5, 0.6148], ["Pd", "1b", 0.502, 0.5, 0.503], ["Ge", "1a", 0.3129, 0, 0.7374], ["Ge", "1a", 0.8202, 0, 0.3793], ["Ge", "1b", 0.1812, 0.5, 0.2275], ["Ge", "1b", 0.6992, 0.5, 0.8909]], "relaxed_in": "r²SCAN", "starting_structure": "a calculated one from the Open Quantum Materials Database"}, "values": {"sites": {"Rh": {"Vzz_1e21_V_per_m2": -2.82, "asymmetry": 0.18}, "Pd1": {"Vzz_1e21_V_per_m2": 3.65, "asymmetry": 0.38, "isotope": "105Pd", "quadrupole_coupling_size_MHz": 58.3, "highest_NQR_line_MHz": 17.0}, "Pd2": {"Vzz_1e21_V_per_m2": 3.47, "asymmetry": 0.47, "isotope": "105Pd", "quadrupole_coupling_size_MHz": 55.4, "highest_NQR_line_MHz": 16.0}, "Pd3": {"Vzz_1e21_V_per_m2": 3.87, "asymmetry": 0.21, "isotope": "105Pd", "quadrupole_coupling_size_MHz": 61.8, "highest_NQR_line_MHz": 18.4}, "Ge1": {"Vzz_1e21_V_per_m2": -9.49, "asymmetry": 0.1, "Vzz_axis": "towards a neighbouring Rh", "isotope": "73Ge", "quadrupole_coupling_size_MHz": 45.0, "highest_NQR_line_MHz": 7.49}, "Ge2": {"Vzz_1e21_V_per_m2": -6.83, "asymmetry": 0.24, "Vzz_axis": "at 14° to its shortest bond (to Pd)", "isotope": "73Ge", "quadrupole_coupling_size_MHz": 32.4, "highest_NQR_line_MHz": 5.37}, "Ge3": {"Vzz_1e21_V_per_m2": -7.47, "asymmetry": 0.89, "Vzz_axis": "towards a neighbouring Pd", "isotope": "73Ge", "quadrupole_coupling_size_MHz": 35.4, "highest_NQR_line_MHz": 5.5}, "Ge4": {"Vzz_1e21_V_per_m2": -4.89, "asymmetry": 0.62, "Vzz_axis": "towards a neighbouring Pd", "isotope": "73Ge", "quadrupole_coupling_size_MHz": 23.2, "highest_NQR_line_MHz": 3.74}}}, "ground_state": {"method": "r²SCAN", "program": "our DFT code", "energy_above_hull_meV_per_atom": 0, "magnetic_order": "none"}, "notes_on_the_results": {"notes": ["By Löwdin's projections, Ge1's p orbital along the axis of Vzz holds 0.97 electrons, and the two across it 0.85 each on average; Ge2's p orbital along the axis of Vzz holds 0.97 electrons, and the two across it 0.87 each on average; Ge3's p orbital along the axis of Vzz holds 0.98 electrons, and the two across it 0.86 each on average. These counts move charge from anions to cations, so they compare only between sites with like neighbours, and to about 0.03 electron. In our tests an imbalance of under 0.2 electron followed the gradient poorly.", "The gradient at Pd1, Pd2 and Pd3 is what is left of large parts that cancel. In our repeats of gradients over 0.3 × 10²¹ V/m² that passed our other checks, our DFT code's and VASP's sizes differed by over a quarter at 3 of 36 sites of Pd and 12 of 55 of Pt.", "At Rh, Pd1, Pd2 and Pd3, a coarser mesh of k-points may change the gradient by up to a quarter, or by 0.04 × 10²¹ V/m² where it is small.", "Where the asymmetry is near 1, Vzz's sign and axis say little."]}, "run_times": {"this_property": ["Our DFT code, r²SCAN single point with electric field gradients, 2 runs (8 atoms): 39 s (1,430 k-points) and 65 s (3,060 k-points) on 16 vCPUs (AMD EPYC).", "Our DFT code, r²SCAN single point (8 atoms, 672 k-points): 26 s on 16 vCPUs (AMD EPYC).", "Together these used 35 vCPU-minutes."]}}